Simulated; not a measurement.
{"property": "migration barrier, by several methods", "host": "HfO2", "host_structure": "monoclinic", "defect": "interstitial Ni", "charge": 0, "unpaired_electrons": 0, "definition": "The highest point of the lowest path that was found on which the guest can travel without end in at least one direction, counted from the defect's lowest form (a form is a relaxed local minimum), at a fixed charge and spin. As for diffusion in equilibrium, the path needn't pass through that form, though a guest that starts there has to get out of it first. The guest may take a host atom's site while that atom stays beside it (within 3.3 Å for the lowest form, unless the path has a lower one, and about 4.7 Å on the way, or 0.3 Å more in the larger cell). It leaves out the energy to form the defect, and any trapping at others. That path is r²SCAN's, for travel within the (1 0 0) plane. A rough first look in r²SCAN tried the charges +2, +1 and 0. This one was taken as the lowest of those over part of the gap. It needn't be the stable one at a given Fermi level.", "in_every_method": "The structures are r²SCAN's, in fixed supercells on the host's r²SCAN lattice, and the other methods' values are at those. A method shares the doubts of those that it builds on. There is no zero-point, thermal or spin–orbit term, and the two functionals have no added dispersion term. The values are for supercells with no spin polarisation, and a state with opposite moments on two parts of the defect can be lower.", "check_against_measurements": "The only measured barriers of interstitials in oxides were of H, Li and He in TiO₂, SnO₂ and In₂O₃. The methods agreed far better with each other than with those. The search can miss a lower form or path, which no later method would mend, and a measured barrier can include trapping or be along a harder direction.", "methods": [{"method": "r²SCAN", "program": "dft", "how": "Plane-wave PAW DFT, on the host's r²SCAN lattice, with the supercell fixed and all atoms free. Forms were relaxed from many starts and joined by climbing-image elastic bands, in r²SCAN at 420 eV, in 96 sites with one mean-value k-point. The search then went on from its low forms and hops in 240 sites with the Γ point. In all it took 83 relaxations and 29 bands in r²SCAN. r²SCAN's barrier is from single points on the deciding structures, at 520 eV with one mean-value k-point. Those runs were made earlier, and aren't among the times below.", "known_error": "It missed 5 measured barriers in oxides by 0.42 eV on average (at worst 1.16 too low).", "barrier_eV": 1.83}, {"method": "HSE06", "program": "dft", "how": "r²SCAN's value, plus the change from r²SCAN to HSE06 in self-consistent single points, in 96 sites at 520 eV with one mean-value k-point.", "known_error": "It missed 5 measured barriers in oxides by 0.44 eV on average (at worst 1.17 too low).", "barrier_eV": 1.85}, {"method": "RPA+ on r²SCAN's orbitals", "program": "dft", "how": "r²SCAN's value, plus the change from r²SCAN to exact exchange with random-phase correlation and a local short-range correction, evaluated once on r²SCAN's orbitals. That is for the whole cell of 96 sites at 500 eV, without the cores' correlation, at the one k-point (½, ½, 0).", "known_error": "It missed 5 measured barriers in oxides by 0.47 eV on average (at worst 1.16 too low). Another k-point moved its change by up to 0.24 eV in a test with a small gap, and by 0.03 or less in four others.", "barrier_eV": 2.04, "each_run_with_its_scf": ["70.0 minutes on 60 vCPUs, with 40 GiB", "77.9 minutes on 60 vCPUs, with 40 GiB"]}, {"method": "RPA+ on HSE06's orbitals", "program": "dft", "how": "HSE06's value, plus the change from HSE06 to exact exchange with random-phase correlation and a local short-range correction, evaluated once on HSE06's orbitals. That is for the whole cell of 96 sites at 500 eV, without the cores' correlation, at the one k-point (½, ½, 0).", "known_error": "It missed 5 measured barriers in oxides by 0.47 eV on average (at worst 1.16 too low). Other k-points moved its change by up to 0.05 eV in five hops in Si and Ge.", "barrier_eV": 2.01, "each_run_with_its_scf": ["111.7 minutes on 60 vCPUs, with 62 GiB", "102.2 minutes on 60 vCPUs, with 63 GiB"]}, {"method": "CCSD(T) embedded in RPA+", "program": "dft", "how": "The value in RPA+ on HSE06's orbitals, plus the change when coupled cluster with singles, doubles and perturbative triples replaces it for 58 electrons on and around 1 Ni and 5 O, in the same cell and at the same k-point. It keeps about 8 to 11 virtual natural orbitals for each occupied one, with an MP2 correction for more. The rest of the crystal stays in RPA+.", "known_error": "It missed 5 measured barriers in oxides by 0.46 eV on average (at worst 1.13 too low). A larger region or more virtual orbitals moved it by up to 0.03 eV in five simple closed-shell hops.", "barrier_eV": 1.92, "each_run_with_its_scf_and_rpa": ["160.5 minutes on 60 vCPUs, with 63 GiB", "83.9 minutes on 60 vCPUs, with 62 GiB"]}], "warnings_in_those_runs": {"correlation_precision": "With these settings, the correlated method runs partly below double precision."}, "structures": {"about": "r²SCAN's places in the smaller cell, in Å, of the atoms near the change, at the minimum and then at the saddle, where like atoms are paired by nearness. The saddle needn't lie beside the minimum, so the arrows needn't show a single hop, and an atom's periodic image may be nearer to the guest than the place that is shown. A star marks CCSD(T)'s region.", "unit_cell_ang": [[5.114, 0.0, 0.0], [0.0, 5.182, 0.0], [-0.871, 0.0, 5.223]], "supercell_ang": [[-1.741, 0.0, 10.446], [9.357, 0.0, 5.223], [-0.871, 10.363, 5.223]], "atoms": ["Ni* 0.00 0.00 0.00 → 0.39 0.78 -1.31", "O* -1.07 1.06 -1.75 → -1.36 1.17 -1.63", "O* 1.38 1.48 -0.08 → 1.48 1.49 0.02", "O* 0.86 -1.30 -1.02 → 0.85 -1.28 -1.06", "O* -1.45 0.89 0.89 → -1.53 0.94 0.98", "O* 1.75 0.50 -2.62 → 1.82 0.40 -2.69", "Hf -0.43 2.57 -0.31 → -0.45 2.61 -0.19", "Hf 0.02 -0.57 -2.93 → 0.04 -0.72 -3.07", "Hf 2.57 -0.13 -0.74 → 2.61 -0.18 -0.71", "Hf -0.85 -0.60 2.36 → -0.86 -0.54 2.32", "Hf -2.61 -0.16 -0.73 → -2.68 -0.11 -0.70", "Hf -0.46 -2.70 -0.22 → -0.40 -2.70 -0.30", "O 0.87 0.52 2.61 → 0.88 0.52 2.59", "O -2.13 -1.67 0.75 → -1.98 -1.60 0.66", "O 0.26 -2.20 1.73 → 0.33 -2.06 1.60", "O -1.54 -1.67 -1.93 → -1.52 -1.66 -1.97", "O -0.62 0.90 -4.33 → -0.64 0.87 -4.29"]}, "run_times": ["r²SCAN single point, in the DFT code, 2 runs (97 atoms): 13 to 19 s each on 16 vCPUs (AMD EPYC).", "HSE06 single point, in the DFT code, 2 runs (97 atoms): 100 to 138 s each on 16 vCPUs (AMD EPYC).", "RPA+ single point on r²SCAN's orbitals, in the DFT code, 2 runs (97 atoms): 4,204 to 4,675 s each on 60 vCPUs (Intel Xeon).", "RPA+ single point on HSE06's orbitals, in the DFT code, 2 runs (97 atoms): 6,133 to 6,704 s each on 60 vCPUs (Intel Xeon).", "CCSD(T) within RPA+ single point on HSE06's orbitals, in the DFT code, 2 runs (97 atoms): 5,033 to 9,632 s each on 60 vCPUs (AMD EPYC, Intel Xeon)."]}